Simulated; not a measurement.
{"reaction": "SeH(NMe2) → SeH2 + MeN=CH2", "what": "β-Hydride elimination from NMe2 in (dimethylamido)hydridoselenium, in the gas", "ligands": {"NMe2": "dimethylamido"}, "about": "Each species is calculated as one uncharged molecule in vacuum, in its lowest form found, whatever its form in a real solid, liquid or vapour. Molecules are chosen to fill series, and some have never been made.", "series": ["β-Hydride elimination from NMe2 in MH(NMe2), in the gas", "β-Hydride elimination from X in SeHX, in the gas"], "method": {"program": "The DFT code, in Gaussian basis sets, with all electrons and scalar relativity (X2C).", "structures": "Shapes, conformers and spins were searched with the learned potential OrbMol-v2. The lowest few of each spin were then relaxed in PBE0-D3(BJ), which also gave the harmonic vibrations. That used x2c-TZVPPall on C and H, and the energies' basis on other atoms.", "energies": "Single points on those structures, each with a search for lower electronic states, in x2c-TZVPPall (quadruple zeta from K on) with added diffuse functions, and with no counterpoise correction. Open shells are unrestricted, and so is a singlet where that lowers it. Each species has the spin that is lowest in ωB97M-V, which is the main method. ωB97M(2) is a double hybrid.", "CCSD(T)": "On restricted Hartree–Fock orbitals, in x2c-TZVPPall, plus MP2's change on going to x2c-QZVPPall with added diffuse functions. Hf to Hg instead have cc-pwCVTZ-PP and cc-pwCVQZ-PP, with core potentials. The valence is correlated, with any shells just under it, and the rest is frozen. It isn't extrapolated to a complete basis.", "thermal_terms": "An ideal gas at 1 bar, of rigid rotors with PBE0-D3(BJ)'s unscaled harmonic vibrations. The entropy of modes under about 100 cm⁻¹ is damped by Grimme's formula. Only one conformer counts, so entropies and free energies of floppy molecules are rough. All the methods share these terms, and the spin–orbit shift.", "charges_and_bond_orders": "Intrinsic charges and spin populations come from the DFT code's own form of intrinsic atomic orbitals, and bond orders are Wiberg–Mayer indices in similar orbitals.", "spin_orbit_coupling": "Only degenerate radicals' first-order lowering is counted, from their PBE0 orbitals, or for a free atom from the DFT code's built-in PBE atom."}, "check_against_measurements": "This kind of step is unchecked, as the check had no such case. On 16 measured enthalpies of reductive elimination (of H2, CH4, SiH4 or a halogen, mostly from groups 13 and 14), ωB97M-V is off by a mean of 11 kJ/mol (3.7%), and passes the marks that were set beforehand.", "check_of_the_search": "Of 139 random reactions that were searched again, with 2.5 times the effort and other random starts, 0 of 263 species and 2 of 32 saddles came out over 4 kJ/mol lower. The largest fall in a barrier was 41 kJ/mol (13%). The reaction enthalpies moved by a mean of 0.1 kJ/mol (0.04%). That leaves out 1 whose repeat hadn't ended.", "products_less_reactants": {"enthalpy_at_298_K_kJ_per_mol": {"ωB97M-V": 20.7, "PBE0-D3(BJ)": 31.2, "r²SCAN-D4": 22.6, "ωB97M(2)": 23.7, "CCSD(T)": 17.1}, "agreement": "The 5 values agree on its sign. They span 14 kJ/mol, or 68% of ωB97M-V's.", "its_parts_kJ_per_mol": {"ωB97M-V electronic energy": 37.1, "spin–orbit shift": 0.0, "PBE0-D3(BJ) zero-point energy": -21.2, "heating to 298 K": 4.8}, "PBE0-D3(BJ)_entropy_at_298_K_J_per_mol_K": 160, "ωB97M-V_Gibbs_energy_at_1_bar_kJ_per_mol": {"298 K": -27, "500 K": -59, "700 K": -91}, "D3(BJ)_dispersion's_part_of_PBE0's_value_kJ_per_mol": 9.2}, "barrier": {"path": "One step, in the reactant's spin, in which a hydrogen moves from the ligand's β carbon to the centre, through a four-membered ring. No other mechanism was searched, and one may be faster.", "no_result": "The learned potential OrbMol-v2 found a saddle point, but neither PBE0-D3(BJ) nor ωB97M-V gave one from it that joins these reactants and products. That doesn't show that there is none."}, "species": [{"species": "SeH(NMe2)", "name": "(dimethylamido)hydridoselenium", "formula": "C2H7NSe", "spin": "singlet", "starts_relaxed": {"by the learned potential": 24, "by DFT, until clearly higher": 1}, "in_PBE0-D3(BJ)": {"bonds_to_the_centre": [{"ligand": "H", "count": 1, "distances_Å": {"Se–H": 1.487}, "bond_order": 0.94, "relaxed_force_constant_N_per_m": 302, "ligand's_intrinsic_charge_e": 0.02}, {"ligand": "NMe2", "count": 1, "distances_Å": {"Se–N": 1.839}, "bond_order": 0.97, "relaxed_force_constant_N_per_m": 288, "ligand's_intrinsic_charge_e": -0.17}], "angles_degrees": {"H–Se–N": [99]}, "centre's_charge_e": {"intrinsic": 0.14, "Bader": 0.45}, "dipole_moment_D": 1.41, "highest_filled_level_eV": -6.68, "orbital_gap_eV": 6.3, "zero_point_energy_kJ_per_mol": 236.0, "entropy_at_298_K_J_per_mol_K": 319, "strongest_harmonic_infrared_bands_[cm⁻¹,km/mol]": [[841, 33], [1484, 32], [2279, 60], [2967, 130], [3068, 70]], "atoms_Å": "Se 0.000 0.000 0.000; H 0.649 0.147 -1.331; C 1.862 1.828 0.890; N 0.439 1.640 0.706; C -0.175 2.753 0.013; H 2.279 0.991 1.447; H 2.025 2.745 1.465; H 2.407 1.922 -0.062; H 0.236 2.905 -0.998; H -1.249 2.593 -0.072; H -0.002 3.666 0.590"}}, {"species": "SeH2", "name": "selenium dihydride", "formula": "H2Se", "spin": "singlet", "starts_relaxed": {"by the learned potential": 8, "by DFT, until clearly higher": 3}, "in_PBE0-D3(BJ)": {"bonds_to_the_centre": [{"ligand": "H", "count": 2, "distances_Å": {"Se–H": 1.464}, "bond_order": 0.99, "relaxed_force_constant_N_per_m": 351, "ligand's_intrinsic_charge_e": 0.09}], "angles_degrees": {"H–Se–H": [91]}, "centre's_charge_e": {"intrinsic": -0.17, "Bader": 0.18}, "dipole_moment_D": 0.64, "highest_filled_level_eV": -7.11, "orbital_gap_eV": 6.62, "zero_point_energy_kJ_per_mol": 35.6, "entropy_at_298_K_J_per_mol_K": 219, "strongest_harmonic_infrared_bands_[cm⁻¹,km/mol]": [[1059, 2], [2441, 8], [2455, 7]], "atoms_Å": "Se 0.000 0.000 0.000; H -1.178 -0.353 -0.796; H -0.634 1.249 0.429"}}, {"species": "MeN=CH2", "name": "N-methylmethanimine", "formula": "C2H5N", "smiles": "C=NC", "spin": "singlet"}], "run_times": ["search over shapes, conformers and spins, with the learned potential OrbMol-v2, 3 runs (3 to 11 atoms): 10 to 37 s each on 4 vCPUs (AMD EPYC, Intel Xeon).", "PBE0-D3(BJ) relaxations and vibrations, in the DFT code, 3 runs (3 to 11 atoms): 16 to 122 s each on 4 vCPUs (AMD EPYC).", "single points in four functionals, with PBE0's charges and bond orders, in the DFT code, 3 runs (3 to 11 atoms): 9 to 89 s each on 4 vCPUs (AMD EPYC).", "CCSD(T) in a triple-zeta basis, and MP2 in a quadruple-zeta one, in the DFT code (11 atoms): 25 s on 16 vCPUs (AMD EPYC).", "CCSD(T) in a triple-zeta basis, and MP2 in a quadruple-zeta one, in the DFT code (3 atoms): 4 s on 4 vCPUs (AMD EPYC).", "CCSD(T) in a triple-zeta basis, and MP2 in a quadruple-zeta one, in the DFT code (8 atoms): 6 s on 8 vCPUs (AMD EPYC).", "search for the saddle point, with the learned potential OrbMol-v2 (11 atoms): 115 s on 4 vCPUs (Intel Xeon).", "PBE0-D3(BJ) saddle search and vibrations, in the DFT code (11 atoms): 1,508 s on 4 vCPUs (AMD EPYC).", "ωB97M-V saddle search, relaxations and vibrations, in the DFT code (11 atoms): 1,374 s on 8 vCPUs (AMD EPYC)."]}